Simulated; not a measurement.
{"formula": "CaIrAl4", "space_group": "Pmma", "property": "plasma frequency and Fermi velocity", "method": {"name": "r²SCAN", "program": "The DFT code and BoltzTraP2 26.3.1", "known_error": "In our tests on 28 metals, its plasma frequencies missed the measured ones by 13% in the median and were mostly too high, most of all in the magnets Fe and FeSn, at 1.7 and 2.6 times the measured."}, "notes": ["BoltzTraP2 interpolated the bands from 1092 irreducible k-points. The sums over the Fermi surface are at 300 K, without spin–orbit coupling. The plasma frequency is Drude's, unscreened. All electrons are taken to have one mean free path λ, which isn't calculated. Correlations that make electrons heavier are left out."], "values": {"plasma_frequency_eV": 3.78, "rms_fermi_velocity_1e5_m_per_s": 6.31, "resistivity_times_mean_free_path_1e-16_ohm_m2": 23.3, "lowest_plasma_frequency_eV": 3.16, "highest_plasma_frequency_eV": 4.68, "resistivity_times_mean_free_path_along_best_axis_1e-16_ohm_m2": 16.5, "resistivity_times_mean_free_path_along_worst_axis_1e-16_ohm_m2": 31.6}, "structure": {"cell": {"a": 7.913, "b": 4.061, "c": 6.953}, "sites": [["Ca", "2e", 0.25, 0, 0.3853], ["Ir", "2e", 0.25, 0, 0.8103], ["Al", "2a", 0, 0, 0], ["Al", "2f", 0.25, 0.5, 0.0473], ["Al", "4j", 0.0664, 0.5, 0.6987]], "relaxed_in": "r²SCAN", "starting_structure": "a calculated one from the Open Quantum Materials Database"}, "ground_state": {"method": "r²SCAN", "program": "dft", "energy_above_hull_meV_per_atom": 39, "magnetic_order": "none"}, "notes_on_the_results": {"notes": ["The plasma frequency is 4.68 eV along b, 3.31 along a and 3.16 along c, with a root mean square of 3.78. On their own k-mesh, these sums have 0.26 states per eV and atom at the Fermi level.", "The resistivity times λ is 16.5 × 10⁻¹⁶ Ω m² along b, 27.3 along a and 31.6 along c, with a harmonic mean of 23.3."]}, "run_times": {"this_property": ["r²SCAN single point with band energies, 7 runs (12 atoms, 224 k-points): from 10 s (bands at 69 k-points) to 26 s (bands at 1,092 k-points) on 16 vCPUs (AMD EPYC), summing to 1.7 min.", "BoltzTraP2, band interpolation and Boltzmann transport, 4 runs (12 atoms): from 6 s (5 bands, 164 irreducible k-points) to 16 s (5 bands, 1,092 irreducible k-points) on 4 vCPUs (AMD EPYC), summing to 39 s.", "Together these used 30 vCPU-minutes."]}}